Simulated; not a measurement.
{"formula": "Ni2AuIn", "space_group": "Fm-3m", "property": "optical response and colour of a metal", "method": {"name": "r²SCAN", "program": "dft", "known_error": "In our tests on 21 metals, its reflectance near 633 nm missed the measured one by 4 percentage points in the median, but by 19 to 28 in copper, TiN and AuAl₂, and in an earlier test by 38 in VN."}, "notes": ["The spectrum is that of independent particles, without local fields or spin–orbit coupling. The free electrons' damping isn't calculated, but taken as 0.1 eV. The transitions between bands are smeared by 0.1 eV, and their lifetimes, which would smooth peaks and dips, are left out.", "A reflectance is a flat surface's at normal incidence, and the colour is that of its mirror reflection in daylight. They and ε are means over polarisations. The film is free-standing and has that mean ε, and the sunlight is AM1.5G. The sphere is far smaller than the wavelength, and a value for a range is a mean over photon energy. The dip is the lowest clear local minimum from 390 to 750 nm, and its place is only rough.", "r²SCAN puts the filled d bands of Au too high, so any transitions from them begin too low, in a true metal by some tenths of an eV.", "The lowest plasmon is taken as the first energy at which ε₁ rises through zero with an ε₂ under 2, or under 5 if that zero is sharp. The strongest peak of energy loss can lie far higher. Over 8 eV ε₁ often grazes zero, so the plasmon can be many eV wide, and another zero could have counted. Its energy hasn't been tested against measurement."], "structure": {"cell": {"a": 6.122}, "sites": [["Ni", "8c", 0.25, 0.25, 0.25], ["Au", "4a", 0, 0, 0], ["In", "4b", 0.5, 0.5, 0.5]], "relaxed_in": "r²SCAN", "starting_structure": "a calculated one from the Alexandria database"}, "values": {"unscreened_plasma_energy_of_free_electrons_eV": 6.22, "lowest_plasmon_eV": 12.28, "interband_onset_eV": null, "reflectance_percent": {"450 nm": 42, "550 nm": 43, "633 nm": 53, "650 nm": 55}, "permittivity_at_633_nm": {"ε1": -4.0, "ε2": 12}, "dip_in_reflectance": {"wavelength_nm": 440, "reflectance_percent": 41}, "interband_ε2": {"0.5 eV": 24, "0.75 eV": 20, "1 eV": 20, "1.25 eV": 15, "1.5 eV": 15, "2 eV": 11, "3 eV": 14, "5 eV": 8.2}, "plasmonic_quality_−ε1/ε2_at_633_nm": 0.32, "colour_CIELAB": {"L*": 73, "a*": 5, "b*": 3, "C*": 6}, "sunlight_absorbed_by_an_opaque_piece_percent": 39, "daylight_through_a_10_nm_film_percent": 37, "absorption_of_a_small_sphere_in_water_um2_per_um3": {"400 to 700 nm": 20, "700 to 1350 nm": 7.0}, "mean_interband_ε2_from_800_to_2500_nm": 18}, "ground_state": {"method": "r²SCAN", "program": "dft", "energy_above_hull_meV_per_atom": 64, "magnetic_order": "none"}, "notes_on_the_results": {"notes": ["The mean ε₁ first rises through zero at 2.24 eV, but with an ε₂ of 11 that is too damped to count as a plasmon. The lowest zero that is sharp, or has little loss, is the plasmon at 12.28 eV.", "Up to 8 eV, the mean ε₂ of the transitions between bands has local peaks of 14 at 3.0 eV and 9.8 at 5.3 eV. It is already over 1 at 0.3 eV, the lowest energy that is looked at, so no onset is given. A clear window, in which it stays under 1 just above the plasmon, is looked for only where the plasmon lies under 5 eV.", "Between 0.5 and 5 eV, a small sphere of it in water absorbs with its most prominent peak at 4.37 eV, where its cross-section for each volume is 52 μm² per μm³ and ε is 0.51 + 6.6i. The sphere's plasmon needs ε₁ near −3.5 and a small ε₂."]}, "run_times": {"this_property": ["r²SCAN single point with independent-particle optics (4 atoms, 1,024 k-points, 65 bands, k·p interpolation between the k-points): 24 s on 4 vCPUs (AMD EPYC)."]}}